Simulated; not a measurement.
{"formula": "CuIn3P2S2", "space_group": "P-4m2", "property": "surface energy and band edges", "of": {"face": "(0 0 1)", "termination": "half a plane of Cu, with S at 1.15 Å beneath it as cut"}, "method": {"name": "r²SCAN on a slab, with HSE06 for the band edges that are marked so", "program": "dft", "known_error": "In our tests on ten faces, ionisation energies were on average 0.4 eV off in HSE06 and 0.8 in r²SCAN, and up to 1.1 and 1.7 too low (MgO), and seven faces' affinities 0.3 and 0.4 eV off on average, and up to 0.9 and 1.2; the surface energy is untested."}, "notes": ["The cut leaves half of one plane on each side, and a face that ends in a whole plane can have very different values.", "The cut breaks 12.0 Cu–S (2.34 Å) bonds per nm², for the two new faces together.", "The slab is bare and stoichiometric. A learned potential (PET-OMat) chose its cut and starting positions, from which r²SCAN relaxed it, with its middle held. A reconstruction may have been missed.", "The remaining notes are on the crystal's structure and ground state.", "r²SCAN puts Cu's and Ag's filled d levels too high, so such a compound's gap is typically 0.6 to 1.1 eV too narrow, and can close."], "caution": "Some of these results are doubtful; see the notes after them.", "structure": {"cell": {"a": 4.082, "c": 11.261}, "sites": [["Cu", "1a", 0, 0, 0], ["In", "1d", 0, 0, 0.5], ["In", "2f", 0.5, 0.5, 0.2325], ["P", "2g", 0, 0.5, 0.3658], ["S", "2g", 0, 0.5, 0.8981]], "relaxed_in": "r²SCAN", "starting_structure": "a calculated one, made by putting other elements into a structure from the Materials Project or the Crystallography Open Database and relaxing it with the learned potential PET-OMat", "slab": {"atoms": 32, "thickness_A": 22.5, "surface_cell": {"a": 5.77, "b": 5.77, "gamma": 90.0}}}, "values": {"surface_energy_J_per_m2": 0.28, "ionisation_energy_eV": 5.16, "electron_affinity_eV": 4.87, "ionisation_energy_hse06_eV": 5.75, "electron_affinity_hse06_eV": 4.73, "gap_at_face_eV": 0.29, "tensile_surface_stress_averaged_over_directions_N_per_m": -0.2, "outer_atoms_move_out_from_slab_middle_A": {"Cu": -1.02}}, "ground_state": {"method": "r²SCAN", "program": "dft", "energy_above_hull_meV_per_atom": 15, "magnetic_order": "none"}, "notes_on_the_results": {"notes": ["Relaxing moves Cu atoms by up to 1.0 Å, so the values are of a face that has rearranged, and may no longer end as it was cut."]}, "run_times": {"this_property": ["The learned potential PET-OMat, first guess at the structure, which DFT may not use (8 atoms): 8 s on 4 vCPUs (AMD EPYC).", "The learned potential PET-OMat, screening and relaxations of candidate slabs, 2 runs (at most 128 atoms): 29 s (1 face) and 2.8 min (14 faces) on 16 vCPUs (Intel Xeon).", "r²SCAN relaxation in a fixed cell (16 atoms, 16 k-points, cell with vacuum, 4 steps): 35 s on 4 vCPUs (AMD EPYC).", "r²SCAN relaxation in a fixed cell, 3 runs (cell with vacuum): from 26 s (32 atoms, 16 k-points, 4 steps) to 2.4 min (72 atoms, 8 k-points, 5 steps) on 16 vCPUs (AMD EPYC), summing to 4.1 min.", "r²SCAN single point, 6 runs: from 10 s (16 atoms, 9 k-points, cell with vacuum) to 47 s (32 atoms, 25 k-points, cell with vacuum) on 4 vCPUs (AMD EPYC), summing to 2.7 min.", "r²SCAN single point, 2 runs (10 k-points, cell with vacuum): 44 s (48 atoms) and 72 s (72 atoms) on 16 vCPUs (AMD EPYC).", "r²SCAN single point with band energies, 2 runs (cell with vacuum): 27 s (32 atoms, 25 k-points, bands at 17 k-points) and 3.6 min (72 atoms, 10 k-points, bands at 18 k-points) on 16 vCPUs (AMD EPYC).", "r²SCAN single point with band energies (8 atoms, 147 k-points, bands at 1 k-point): 10 s on 4 vCPUs (AMD EPYC).", "HSE06 single point with band energies (8 atoms, 147 k-points, bands at 1 k-point): 30 s on 16 vCPUs (AMD EPYC).", "HSE06 single point, 2 runs (cell with vacuum): 2.2 min (16 atoms, 9 k-points) and 42 min (48 atoms, 3 k-points) on 16 vCPUs (AMD EPYC).", "Together these used 16 vCPU-hours.", "These runs were for 2 cuts of its faces together."]}}